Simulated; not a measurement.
{"formula": "K3GaSb2", "space_group": "Ibam", "property": "electric field gradients and quadrupole couplings", "method": {"name": "r²SCAN+rVV10", "program": "dft", "known_error": "In our tests on 74 crystals, 83 quadrupole couplings of various elements lay typically 10% from the measured ones, and within 25% four times in five, though small ones can be far off."}, "notes": ["The gradients are for atoms at rest. Vzz is the tensor's principal value of largest size. A coupling is the size of eQVzz/h, for the isotope's tabulated quadrupole moment Q (Stone, IAEA, INDC(NDS)-0833, 2021). A site's number counts its element's sites in the structure's order.", "Spin–orbit coupling is left out, which can move the gradients at and beside Sb. In our tests it moved some heavy elements' by next to nothing, and Bi's in Bi₂Se₃ by over half.", "The remaining notes are on the crystal's structure and ground state.", "Without spin–orbit coupling, a narrow gap in r²SCAN+rVV10 of a compound of Sb, Te, Hg or Tl can be too wide as well as too narrow."], "structure": {"cell": {"a": 8.517, "b": 14.477, "c": 7.229}, "sites": [["K", "4a", 0, 0, 0.25], ["K", "8j", 0.1906, 0.3259, 0], ["Ga", "4b", 0.5, 0, 0.25], ["Sb", "8j", 0.1854, 0.5921, 0]], "relaxed_in": "r²SCAN+rVV10", "starting_structure": "a calculated one from the Open Quantum Materials Database"}, "values": {"sites": {"K1": {"Vzz_1e21_V_per_m2": -2.67, "asymmetry": 0.74, "isotope": "39K", "quadrupole_coupling_size_MHz": 3.89, "highest_NQR_line_MHz": 2.12}, "K2": {"Vzz_1e21_V_per_m2": -2.35, "asymmetry": 0.29, "isotope": "39K", "quadrupole_coupling_size_MHz": 3.42, "highest_NQR_line_MHz": 1.74}, "Ga": {"Vzz_1e21_V_per_m2": 0.8, "asymmetry": 0.16, "isotope": "69Ga", "quadrupole_coupling_size_MHz": 3.29, "highest_NQR_line_MHz": 1.65}, "Sb": {"Vzz_1e21_V_per_m2": -24.2, "asymmetry": 0.43, "Vzz_axis": "at 89° to its shortest bond (to Ga)", "isotope": "121Sb", "quadrupole_coupling_size_MHz": 317, "highest_NQR_line_MHz": 92.0}}}, "ground_state": {"method": "r²SCAN+rVV10", "program": "dft", "energy_above_hull_meV_per_atom": 14, "magnetic_order": "none"}, "notes_on_the_results": {"notes": ["By Löwdin's projections, Sb's p orbital along the axis of Vzz holds 1.66 electrons, and the two across it 1.26 each on average. These counts move charge from anions to cations, so they compare only between sites with like neighbours, and to about 0.03 electron. In our tests such counts followed large changes of a gradient, but not always those of about 10%."]}, "run_times": {"this_property": ["r²SCAN+rVV10 single point with electric field gradients (12 atoms, 96 k-points): 24 s on 4 vCPUs (AMD EPYC).", "r²SCAN+rVV10 single point (12 atoms, 96 k-points): 74 s on 4 vCPUs (Intel Xeon).", "Together these used 6.5 vCPU-minutes."]}}